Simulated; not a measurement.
{"formula": "Ba3(CO3)Cl4", "space_group": "Pnma", "property": "relaxed structure and formation energy", "method": {"name": "r²SCAN", "program": "dft", "known_error": "On oxides and halides in our tests, it missed measured formation enthalpies by 0.07 eV per atom and volumes by 1% on average. Its competing phases and elements may have used any of our builds. Put on one zero, their energies agreed within 0.13 meV per atom in nine of ten, but about one magnetic run in fifty ended in another state."}, "notes": ["A learned potential took the relaxation's first steps, and DFT finished it. No distortion of lower symmetry was looked for, except any that an order of spins or orbitals brings, so the crystal may be unstable against one.", "The hull is built from a list of measured and predicted phases of these elements, in the same method. Most of those were relaxed by a learned potential and then loosely by DFT, which in a few left the potential's cell as it was.", "A label such as Ba1 counts that element's sites, in the structure's order.", "The formation energy is relative to bcc Ba, graphite, O₂ molecules and Cl₂ molecules.", "Our list of phases has no other structure of this formula, so none was compared.", "The gap in r²SCAN is typically 20 to 30% too narrow, by our tests."], "structure": {"cell": {"a": 8.411, "b": 9.557, "c": 12.472}, "sites": [["Ba", "4c", 0.045, 0.25, 0.0354], ["Ba", "8d", 0.0501, 0.5075, 0.3195], ["C", "4c", 0.2775, 0.25, 0.2887], ["O", "4c", 0.1403, 0.25, 0.2437], ["O", "8d", 0.1573, 0.6324, 0.8137], ["Cl", "4c", 0.1617, 0.25, 0.7965], ["Cl", "4c", 0.4514, 0.25, 0.0143], ["Cl", "8d", 0.1952, 0.5409, 0.08]], "relaxed_in": "r²SCAN", "before_relaxation": {"source": "a calculated one from the Materials Project", "space_group": "Pnma", "cell": {"a": 8.514, "b": 9.655, "c": 12.587}, "sites": [["Ba", "4c", 0.0446, 0.25, 0.0338], ["Ba", "8d", 0.052, 0.5086, 0.3201], ["C", "4c", 0.2787, 0.25, 0.2873], ["O", "4c", 0.142, 0.25, 0.2417], ["O", "8d", 0.1564, 0.6324, 0.8126], ["Cl", "4c", 0.1606, 0.25, 0.795], ["Cl", "4c", 0.4539, 0.25, 0.0138], ["Cl", "8d", 0.1977, 0.5408, 0.0772]]}}, "values": {"formation_energy_eV_per_atom": -2.732, "energy_above_hull_meV_per_atom": 0, "cohesive_energy_eV_per_atom": 5.23, "band_gap_eV": 5.4, "gap_is_direct": true, "least_direct_gap_eV": 5.4, "density_g_per_cm3": 4.07, "volume_Å3_per_atom": 22.79, "magnetic_order": "none", "dimensions_of_bonding": 3, "is_polar": false, "nearest_neighbours_Å": {"C–O": 1.28, "Ba–O": 2.72, "Ba–Cl": 3.1}, "neighbours": {"Ba1": "3 O (1 at 2.72 and 2 at 2.77 Å) and 6 Cl at 3.10 to 3.43 Å", "Ba2": "3 O (1 at 2.74, 1 at 2.75 and 1 at 2.80 Å) and 7 Cl (6 at 3.24 to 3.37 and 1 at 3.92 Å)", "C": "3 O (1 at 1.28 and 2 at 1.29 Å)", "O1 and O2": "1 C at 1.28 to 1.29 Å and 3 Ba at 2.72 to 2.80 Å", "Cl1": "5 Ba (1 at 3.14, 2 at 3.26 and 2 at 3.37 Å)", "Cl2": "5 Ba (2 at 3.32, 2 at 3.36 and 1 at 3.43 Å)", "Cl3": "5 Ba (4 at 3.10 to 3.25 and 1 at 3.92 Å)"}, "shortest_distances_of_other_pairs_Å": {"Ba–C": 3.14}, "lowest_mixture_of_other_formulas": [{"formula": "BaCl2", "space_group": "Fm-3m", "share_of_atoms": 0.545, "formation_energy_eV_per_atom": -2.951, "structure_is_from": "the Materials Project"}, {"formula": "BaCO3", "space_group": "Pnma", "share_of_atoms": 0.455, "formation_energy_eV_per_atom": -2.45, "structure_is_from": "the Materials Project"}], "energy_above_that_mixture_meV_per_atom": -8}, "notes_on_the_results": {"notes": ["Through its 3 O and 6 Cl, Ba1 shares faces with 4 Ba, edges with 8 Ba and 1 C, and corners with 2 Ba and 1 C. Through its 3 O and 7 Cl, Ba2 shares faces with 6 Ba, edges with 4 Ba and 1 C, and corners with 7 Ba and 1 C. Through its 3 O, C shares edges with 3 Ba, and corners with 3 Ba.", "The BaCl₂ in the mixture lies 4 meV per atom below its usual form, which is in space group Pnma (COD 1528836).", "The relaxed crystal is itself among the listed phases, one from the Materials Project, and the Materials Project or the COD lists a sample in its space group.", "No moments survive from a start with parallel spins.", "The band gap is direct, at Γ. The conduction bands are as low at a point near k = (0.18, 0, 0), to within 0.01 eV. Here k is in the reciprocal axes of the conventional cell."]}, "run_times": {"relaxation_and_ground_state": ["The learned potential PET-MAD, first guess at the structure, which DFT may not use (44 atoms): 13 s on 4 vCPUs (AMD EPYC).", "r²SCAN single point, 2 runs (44 atoms): 14 s (12 k-points, spin-polarised) and 20 s (54 k-points) on 16 vCPUs (AMD EPYC).", "r²SCAN relaxation (44 atoms, 12 k-points, 5 steps): 19 s on 16 vCPUs (AMD EPYC).", "r²SCAN single point with band energies, 3 runs (44 atoms, 12 k-points): from 10 s (bands at 4 k-points) to 35 s (bands at 47 k-points) on 16 vCPUs (AMD EPYC), summing to 59 s.", "Together these used 31 vCPU-minutes."]}}